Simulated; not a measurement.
{"formula": "Ba2PtZn3Sn4", "space_group": "P-4m2", "property": "Mössbauer parameters", "of": {"nucleus": "119Sn"}, "method": {"name": "r²SCAN", "program": "dft", "known_error": "In our tests its isomer shifts missed 27 measured ones by 0.12 mm/s on average, and its splittings were typically a quarter off, and too large for tin(II)."}, "notes": ["The parameters are for atoms at rest. Velocities are for the γ ray of 23.87 keV. The splitting has the sign of eQVzz, for the excited level's tabulated quadrupole moment Q of −132 mb (Stone, IAEA, INDC(NDS)-0833, 2021). A site's number counts its element's sites in the structure's order.", "The isomer shift is against CaSnO₃ or SnO₂, from the density at the nucleus by a straight line that is fitted to the measured shifts of 27 sites. How well it ranks similar crystals hasn't been tested.", "Spin–orbit coupling is left out, which can move the gradients at and beside Pt and Sn. In our tests it moved some heavy elements' by next to nothing, and Bi's in Bi₂Se₃ by over half."], "structure": {"cell": {"a": 4.772, "c": 11.108}, "sites": [["Ba", "2g", 0, 0.5, 0.2408], ["Pt", "1a", 0, 0, 0], ["Zn", "1b", 0.5, 0.5, 0], ["Zn", "2g", 0, 0.5, 0.6355], ["Sn", "1c", 0.5, 0.5, 0.5], ["Sn", "1d", 0, 0, 0.5], ["Sn", "2g", 0, 0.5, 0.8811]], "relaxed_in": "r²SCAN", "starting_structure": "a calculated one from the Alexandria database"}, "values": {"sites": {"Sn1": {"isomer_shift_mm_per_s": 2.3, "quadrupole_splitting_mm_per_s": 1.65, "Vzz_1e21_V_per_m2": -19.9, "asymmetry": 0, "Vzz_axis": "along c"}, "Sn2": {"isomer_shift_mm_per_s": 2.32, "quadrupole_splitting_mm_per_s": 1.41, "Vzz_1e21_V_per_m2": -17.0, "asymmetry": 0, "Vzz_axis": "along c"}, "Sn3": {"isomer_shift_mm_per_s": 1.82, "quadrupole_splitting_mm_per_s": -0.23, "Vzz_1e21_V_per_m2": 2.68, "asymmetry": 0.56, "Vzz_axis": "along c (towards a neighbouring Zn)"}}, "mean_isomer_shift_mm_per_s": 2.06}, "ground_state": {"method": "r²SCAN", "program": "dft", "energy_above_hull_meV_per_atom": 65, "magnetic_order": "none"}, "notes_on_the_results": {"notes": ["By Löwdin's projections, Sn1's valence shell holds 1.61 s and 3.07 p electrons, of which the p orbital along the axis of Vzz holds 1.22 electrons, and the two across it 0.93 each on average; Sn2's valence shell holds 1.62 s and 3.06 p electrons, of which the p orbital along the axis of Vzz holds 1.19 electrons, and the two across it 0.93 each on average; Sn3's valence shell holds 1.49 s and 3.21 p electrons, of which the p orbital along the axis of Vzz holds 1.08 electrons, and the two across it 1.06 each on average. These counts move charge from anions to cations, so they compare only between sites with like neighbours, and to about 0.03 electron. In our tests such counts followed large changes of a gradient, but not always those of about 10%. In a few test crystals an s electron was worth about +3.6 mm/s of shift, and a p electron −0.4."]}, "run_times": {"this_property": ["r²SCAN single point with electric field gradients (10 atoms, 1,568 k-points): 34 s on 16 vCPUs (AMD EPYC).", "r²SCAN single point with electric field gradients (10 atoms, 726 k-points): 60 s on 4 vCPUs (AMD EPYC).", "r²SCAN single point (10 atoms, 384 k-points): 47 s on 4 vCPUs (AMD EPYC).", "Together these used 16 vCPU-minutes."]}}